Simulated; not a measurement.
{"formula": "Tl2Au2UTe4", "space_group": "C2/m", "property": "altermagnetism and spin splitting", "method": {"name": "r²SCAN+rVV10", "program": "dft", "known_error": "Its classing of a given order agreed with a second analysis for all 137 antiferromagnets in our tests, so it is as sure as the calculated order and structure."}, "notes": ["The values leave out spin–orbit coupling.", "The remaining notes are on the crystal's structure and ground state.", "A partly filled 5f shell has several states in r²SCAN, and a calculation can end in one that is up to 0.1 eV per atom above the lowest, with another gap and another ranking of the magnetic orders.", "The moments on uranium are the spins alone, without the orbital moment, which opposes the spin and is usually as large or larger. The real moments on uranium, and their order, may be quite different, or they may vanish.", "Without spin–orbit coupling, a narrow gap in r²SCAN+rVV10 of a compound of Sb, Te, Hg or Tl can be too wide as well as too narrow.", "r²SCAN+rVV10 can choose the wrong magnetic order, or give one to a crystal that really has none."], "caution": "The crystal's structure or ground state is in some doubt; see the notes after the results.", "structure": {"cell": {"a": 15.63, "b": 4.353, "c": 8.515, "beta": 110.16}, "sites": [["Tl", "4i", 0.1322, 0, 0.5822], ["Au", "4i", 0.3189, 0, 0.0062], ["U", "2a", 0, 0, 0], ["Te", "4i", 0.202, 0, 0.2136], ["Te", "4i", 0.4873, 0, 0.2507]], "relaxed_in": "r²SCAN+rVV10", "starting_structure": "a calculated one from the Alexandria database"}, "values": {"is_altermagnet": false, "largest_spin_moment_within_a_sphere_μB": 2.23}, "ground_state": {"method": "r²SCAN+rVV10", "program": "dft", "energy_above_hull_meV_per_atom": 12, "magnetic_order": "antiferromagnetic"}, "notes_on_the_results": {"notes": ["In the calculated order, spins are parallel out to 4.35 Å, and opposed in all of the U–U pairs at 8.11 Å and in none at 8.51 Å. The real crystal's pattern can be another.", "It isn't an altermagnet, since a translation takes one spin's atoms to the other's, which makes the two spins' bands the same at every k-point. None of the orders that were searched is one.", "The remaining notes are on the crystal's structure and ground state.", "Relaxing the crystal in its magnetic order failed or led to another order, so its structure is not its own minimum.", "The ground state's band edges weren't searched for again with spin–orbit coupling, so its gap with that may be too wide."]}}